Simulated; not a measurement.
{"formula": "CuBr", "space_group": "F-43m", "property": "the electronic and static permittivities, Born charges and optical vibrations at Γ", "method": {"name": "the dielectric response, starting from the crystal as relaxed in r²SCAN", "program": "our DFT code", "run_in": "r²SCAN", "as_run": ["Our DFT code calculated the response to a field and the vibrations at Γ by perturbation theory in r²SCAN, for the relaxed crystal. The k-mesh may be coarse for the vibrations. It wasn't refined further, since a small error in their forces would change the static permittivity by under 4%."], "by_quantity": ["birefringence: r²SCAN, of the electrons alone, at long wavelengths; in size", "refractive index: r²SCAN, of the electrons alone, at long wavelengths"], "in_general": "Perturbation theory gives the electronic permittivity and, except in most magnets, the Born charges. Where it can't take the ground state's functional, another stands in. Harmonic vibrations give the ions' part. Against measurements, r²SCAN's electronic permittivity was typically 5% off (HSE06's 2%), at worst 31% high or 66% low, and the top frequency 3%. Across 120 crystals, r²SCAN's static permittivity was typically 4% off below 20, and 21% above. Our DFT code gives the electrons' response and force constants. A repeat uses VASP. Our own scripts take slopes where runs give only forces or Berry phases, impose symmetry and sum rules, find the modes, and apply Gonze and Lee's formulas.", "caveats": ["In our tests r²SCAN's ε∞ was 7% above measurement in GaAs, but 29% in Cu₂O, whose band edge has d states."]}, "notes": ["Our DFT code calculated the response to a field and the vibrations at Γ by perturbation theory in r²SCAN, for the relaxed crystal. The k-mesh may be coarse for the vibrations. It wasn't refined further, since a small error in their forces would change the static permittivity by under 4%."], "caution": "Some of these results are doubtful; see the notes after them.", "structure": {"cell": {"a": 5.656}, "sites": [["Cu", "4a", 0, 0, 0], ["Br", "4c", 0.25, 0.25, 0.25]], "relaxed_in": "r²SCAN", "starting_structure": "a measured one from the Crystallography Open Database"}, "values": {"electronic_permittivity": 5.1, "static_permittivity": 7.3, "refractive_index": 2.257, "birefringence": 0, "lowest_optical_vibration_at_Γ_in_cm⁻¹": 132, "highest_vibration_at_Γ_without_the_longitudinal_shift_in_cm⁻¹": 132, "highest_vibration_at_Γ_with_the_longitudinal_shift_in_cm⁻¹": 158}, "notes_on_the_results": {"notes": ["Electronic permittivity ε∞, with the ions held: 5.10. Well below the gap and above the vibrations, the mean gives a refractive index of 2.257. In r²SCAN, whose gaps are usually too narrow, the least direct gap is only 0.90 eV, so the index and the figures that follow from it may be too large. In our tests r²SCAN's ε∞ was 7% above measurement in GaAs, but 29% in Cu₂O, whose band edge has d states.", "Born charges in e, as means over directions: Cu +1.11, Br −1.11.", "Static permittivity, with the ions free and the cell held: 7.29. The ions' part comes from the vibration at 132 cm⁻¹, whose kinetic energy is 56% Cu and 44% Br.", "Optical vibrations at Γ, without the longitudinal shift, in cm⁻¹: 132* (×3). Those marked * are infrared-active. With the field that a long polar wave brings, the highest frequency in any direction is 158 cm⁻¹."], "on_the_method": {"caveats": ["In r²SCAN, whose gaps are usually too narrow, the least direct gap is only 0.90 eV, so the index and the figures that follow from it may be too large."]}}, "run_times": {"this_calculation": ["Our DFT code, r²SCAN DFPT Γ-point phonons, permittivity and Born charges with their ground state (2 atoms, 8×8×8 k-mesh, 8×8×8 k-mesh for the field's response in a reduced basis): 44 s on 4 vCPUs (Intel Xeon)."]}}